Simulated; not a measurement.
{"formula": "PrCoSb2", "space_group": "P4/nmm", "property": "Mössbauer parameters", "of": {"nucleus": "121Sb"}, "method": {"name": "r²SCAN", "program": "our DFT code", "known_error": "In our tests its isomer shifts missed 16 measured ones by 0.5 mm/s on average, and its quadrupole couplings missed 83 measured ones of various elements, three of them Sb's, by 10% in the median."}, "notes": ["The parameters are for atoms at rest. Velocities are for the γ ray of 37.13 keV. The coupling is eQVzz, for the ground level's tabulated quadrupole moment Q of −543 mb (Stone, IAEA, INDC(NDS)-0833, 2021). A site's number counts its element's sites in the structure's order.", "The hyperfine field rests on the calculated magnetic order, leaves out its orbital and dipolar parts, and isn't given as a value. At Sb in Pd₂MnSb it was 15% too large (Phys. Rev. C 13, OSTI 7362589).", "The isomer shift is against InSb, from the density at the nucleus by a straight line that is fitted to the measured shifts of 16 sites. In our tests that line put InSb itself at +0.47 mm/s, and not at zero. How well it ranks similar crystals hasn't been tested. Any hyperfine field from the 4f moments of Pr is left out.", "Spin–orbit coupling is left out, which can move the gradients at and beside Sb. In our tests it moved some heavy elements' by next to nothing, and Bi's in Bi₂Se₃ by over half.", "The gradients are those of the magnetic state, whose order, uneven filling of the orbitals or slight distortion can give a site a gradient or an asymmetry that the structure's symmetry forbids.", "Where the asymmetry is near 1, the signs and Vzz's axis say little.", "A range runs over a site's atoms, which the magnetic state makes differ.", "The remaining notes are on the crystal's structure and ground state.", "Pr is calculated as trivalent, with its 4f electrons held in the core, so their moment and levels are left out. Its PAW file is pslibrary's, regenerated with an added f projector that was set by agreement with VASP.", "r²SCAN puts the magnetic metals Cr, Fe and Co too low in energy beside many of their compounds, so one that has been made can seem unstable, most of all where that element is among its competing phases.", "The ground state's values with spin–orbit coupling are our DFT code's without it, plus the changes that VASP finds in r²SCAN, since our DFT code can't add it with our PAW files that hold 4f electrons in the core.", "r²SCAN can give a metal moments that are too large, or that the real one lacks, and can choose the wrong order."], "caution": "The crystal's structure or ground state is in some doubt; see the notes after the results.", "structure": {"origin_choice": 2, "cell": {"a": 4.399, "c": 9.953}, "sites": [["Pr", "2c", 0.25, 0.25, 0.2403], ["Co", "2a", 0.75, 0.25, 0], ["Sb", "2b", 0.75, 0.25, 0.5], ["Sb", "2c", 0.25, 0.25, 0.8695]], "relaxed_in": "r²SCAN", "starting_structure": "a calculated one from the Materials Project"}, "values": {"sites": {"Sb1": {"isomer_shift_mm_per_s": -1.34, "quadrupole_coupling_mm_per_s": 15.71, "Vzz_1e21_V_per_m2": -35.8, "asymmetry": 0.0, "Vzz_axis": "along c", "contact_hyperfine_field_T": null}, "Sb2": {"isomer_shift_mm_per_s": {"from": 1.63, "to": 1.7}, "quadrupole_coupling_mm_per_s": {"from": -1.75, "to": -1.56}, "Vzz_1e21_V_per_m2": {"from": 3.55, "to": 3.99}, "asymmetry": {"from": 0.14, "to": 0.87}, "Vzz_axis": "along c", "contact_hyperfine_field_T": null}}, "mean_isomer_shift_mm_per_s": 0.16}, "ground_state": {"method": "r²SCAN", "program": "our DFT code", "energy_above_hull_meV_per_atom": 88, "magnetic_order_without_4f_moments": "antiferromagnetic"}, "notes_on_the_results": {"notes": ["At Sb1 the calculation gives a contact hyperfine field of size 3.7 T.", "At Sb2 the calculation gives a contact hyperfine field of size 0.0 to 5.2 T.", "By Löwdin's projections, Sb1's valence shell holds 1.70 s and 3.41 p electrons, of which the p orbital along the axis of Vzz holds 1.38 electrons, and the two across it 1.01 each on average; Sb2's valence shell holds 1.56 s and 3.76 p electrons, of which the p orbital along the axis of Vzz holds 1.24 electrons, and the two across it 1.26 each on average. These counts move charge from anions to cations, so they compare only between sites with like neighbours, and to about 0.03 electron. In our tests such counts followed large changes of a gradient, but not always those of about 10%. In a few test crystals an s electron was worth about −19 mm/s of shift, and a p electron +1.", "The remaining notes are on the crystal's structure and ground state.", "In its magnetic order, a distortion strains the crystal by up to 0.2% and shifts atoms by up to 0.04 Å, which is averaged out in the structure that is given."]}, "run_times": {"this_property": ["Our DFT code, r²SCAN single point with electric field gradients, 2 runs (32 atoms, spin-polarised): 79 s (90 k-points) and 86 s (144 k-points) on 16 vCPUs (AMD EPYC).", "Our DFT code, r²SCAN single point (32 atoms, 128 k-points, spin-polarised): 3.4 min on 16 vCPUs (AMD EPYC).", "Together these used 98 vCPU-minutes."]}}